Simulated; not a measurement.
{"formula": "Sr2Pd3SnAs4", "space_group": "P-4m2", "property": "relaxed structure and formation energy", "method": {"name": "r²SCAN", "program": "dft", "known_error": "On compounds other than oxides and halides in our tests, it missed measured formation enthalpies by 0.06 eV per atom and volumes by 1.6% on average. Its competing phases and elements may have used any of our builds. Put on one zero, their energies agreed within 0.13 meV per atom in nine of ten, but about one magnetic run in fifty ended in another state."}, "notes": ["A learned potential took the relaxation's first steps, and DFT finished it. No distortion of lower symmetry was looked for, except any that an order of spins or orbitals brings, so the crystal may be unstable against one.", "The values with spin–orbit coupling rest on a further run, with no atom moved. All the others leave it out.", "The hull is built from a list of measured and predicted phases of these elements, in the same method. Most of those were relaxed by a learned potential and then loosely by DFT, which in a few left the potential's cell as it was.", "In our tests the cohesive energies of 22 transition metals missed by 0.4 eV per atom on average, and a compound carries its elements' errors in proportion.", "The states at the Fermi level are averaged over about 0.1 eV.", "A label such as Pd1 counts that element's sites, in the structure's order.", "Our list of phases has no other structure of this formula, so none was compared.", "r²SCAN puts grey tin, the reference for Sn, about 0.1 eV per atom too far below white tin, the metal (against the real difference in Mehl et al., arXiv:2010.07168). So a metal's formation energy can be about 0.1 eV too high for each Sn atom, as our fit to measured intermetallics also finds, with a wide scatter. That changes its energy above the hull only where elemental Sn is a competing phase."], "values": {"formation_energy_eV_per_atom": -0.703, "energy_above_hull_meV_per_atom": 107, "cohesive_energy_eV_per_atom": 3.77, "band_gap_eV": 0.0, "states_at_fermi_level_per_eV_per_atom": 0.35, "unenhanced_sommerfeld_coefficient_mJ_per_K2_per_mol_of_atoms": 0.83, "density_g_per_cm3": 7.04, "volume_Å3_per_atom": 21.52, "magnetic_order": "none", "formation_energy_with_spin_orbit_eV_per_atom": -0.701, "band_gap_with_spin_orbit_eV": 0.0, "states_at_fermi_level_with_spin_orbit_per_eV_per_atom": 0.35, "dimensions_of_bonding": 3, "is_polar": false, "nearest_neighbours_Å": {"Pd–As": 2.5, "Sn–As": 2.76, "Sr–As": 3.32}, "neighbours": {"Sr": "8 As (4 at 3.32 and 4 at 3.44 Å) and 4 Pd at 3.45 Å", "Pd1": "4 As at 2.76 Å and 4 Sn at 3.21 Å [PdAs₄ tetrahedron]", "Pd2": "5 As (1 at 2.50 and 4 at 2.55 Å) [distorted PdAs₅ square pyramid]", "Sn": "4 As at 2.76 Å and 4 Pd at 3.21 Å [SnAs₄ tetrahedron]", "As1 and As2": "4 Pd at 2.55 Å and 4 Sr at 3.32 Å", "As3": "3 Pd (1 at 2.50 and 2 at 2.76 Å), 2 Sn at 2.76 Å and 4 Sr at 3.44 Å"}, "shortest_distances_of_other_pairs_Å": {"Sr–Sn": 3.6, "Pd–Pd": 3.95}, "lowest_mixture_of_other_formulas": [{"formula": "Sr2Pd3As3", "space_group": "Immm", "share_of_atoms": 0.4, "formation_energy_eV_per_atom": -0.951, "structure_is_by_analogy": true}, {"formula": "SrPd4As6", "space_group": "C2/c", "share_of_atoms": 0.275, "formation_energy_eV_per_atom": -0.581, "structure_is_by_analogy": true}, {"formula": "Sr3Sn2As4", "space_group": "P2_1/c", "share_of_atoms": 0.225, "formation_energy_eV_per_atom": -0.977, "structure_is_from": "the Materials Project"}, {"formula": "PdSn", "space_group": "Pnma", "share_of_atoms": 0.1, "formation_energy_eV_per_atom": -0.503, "structure_is_from": "the Materials Project"}], "energy_above_that_mixture_meV_per_atom": 107}, "structure": {"cell": {"a": 4.538, "c": 10.453}, "sites": [["Sr", "2g", 0, 0.5, 0.2677], ["Pd", "1a", 0, 0, 0], ["Pd", "2g", 0, 0.5, 0.6105], ["Sn", "1b", 0.5, 0.5, 0], ["As", "1c", 0.5, 0.5, 0.5], ["As", "1d", 0, 0, 0.5], ["As", "2g", 0, 0.5, 0.8498]], "relaxed_in": "r²SCAN", "before_relaxation": {"source": "a calculated one from the Alexandria database", "space_group": "P-4m2", "cell": {"a": 4.56, "c": 10.581}, "sites": [["Sr", "2g", 0, 0.5, 0.2685], ["Pd", "1a", 0, 0, 0], ["Pd", "2g", 0, 0.5, 0.612], ["Sn", "1b", 0.5, 0.5, 0], ["As", "1c", 0.5, 0.5, 0.5], ["As", "1d", 0, 0, 0.5], ["As", "2g", 0, 0.5, 0.8489]]}}, "notes_on_the_results": {"notes": ["Through its 8 As, Sr shares faces with 4 Sr and 5 Pd, edges with 4 Sr, 2 Pd and 2 Sn, and corners with 4 Sr, 8 Pd and 4 Sn. Through its 4 As, Pd1 shares edges with 4 Sr and 4 Sn, and corners with 8 Sr and 8 Pd (Pd–As–Pd 111 to 125°). Through its 5 As, Pd2 shares faces with 5 Sr, edges with 4 Pd, and corners with 4 Sr, 6 Pd (Pd–As–Pd 125 to 126°) and 2 Sn. Through its 4 As, Sn shares edges with 4 Sr and 4 Pd, and corners with 8 Sr, 4 Pd and 4 Sn (Sn–As–Sn 111°).", "The formation energy is relative to fcc Sr (ferromagnetic in r²SCAN, unlike the real metal; the moments lower that metal by about 8 meV per Sr atom), fcc Pd (ferromagnetic in r²SCAN, unlike the real metal; the moments lower that metal by about 10 meV per Pd atom), grey Sn and black As (not its usual form).", "No lower state came from starting with parallel spins."]}, "run_times": {"relaxation_and_ground_state": ["The learned potential PET-MAD, first guess at the structure, which DFT may not use (10 atoms): 11 s on 4 vCPUs (AMD EPYC).", "r²SCAN single point, 5 runs (10 atoms): from 17 s (144 k-points, light settings) to 39 s (432 k-points) on 4 vCPUs (Intel Xeon), summing to 2.1 min.", "r²SCAN relaxation (10 atoms, 192 k-points, 5 steps): 14 s on 16 vCPUs (Intel Xeon).", "r²SCAN single point with band energies (10 atoms, 196 k-points, bands at 121 k-points): 19 s on 16 vCPUs (Intel Xeon).", "r²SCAN single point with density of states (10 atoms, 147 k-points, 1,176-point k-mesh for the density of states): 10 s on 16 vCPUs (AMD EPYC).", "r²SCAN+SOC single point with density of states (10 atoms, 147 k-points, 1,176-point k-mesh for the density of states): 31 s on 16 vCPUs (AMD EPYC).", "Together these used 29 vCPU-minutes."]}}